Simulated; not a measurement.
{"formula": "Ti2TaP2", "space_group": "P4/mbm", "property": "Bader charges", "method": {"name": "r²SCAN, with Bader's analysis of the density", "program": "our DFT code", "known_error": "In our tests on over 100 crystals, our DFT code's and VASP's mean charges of an element differed by 0.01 e in the median, and by about 0.3 e at most, in perchlorates, where our DFT code's match a calculation with all the electrons."}, "notes": ["A Bader charge is not an oxidation state: in a salt it's usually smaller, and in an alloy it also counts how the atoms share the space.", "Our own script averages the atoms' charges, and gives any maximum of the density on a bond between two like atoms of a non-metal or metalloid to those atoms.", "Electrons between the atoms, as in an electride, count as an atom's unless the density has a maximum there.", "The values leave out spin–orbit coupling."], "structure": {"cell": {"a": 6.578, "c": 3.379}, "sites": [["Ti", "4g", 0.1565, 0.6565, 0], ["Ta", "2b", 0, 0, 0.5], ["P", "4h", 0.3591, 0.8591, 0.5]], "relaxed_in": "r²SCAN", "starting_structure": "a calculated one from the Alexandria database"}, "values": {"mean_charges_e": {"Ti": 1.32, "Ta": 0.54, "P": -1.59}, "mean_basin_volumes_Å3": {"Ti": 9.8, "Ta": 17.3, "P": 18.1}}, "ground_state": {"method": "r²SCAN", "program": "our DFT code", "energy_above_hull_meV_per_atom": 72, "magnetic_order": "none"}, "run_times": {"this_property": ["Our DFT code, r²SCAN single point with Bader charges (10 atoms, 576 k-points): 45 s on 4 vCPUs (Intel Xeon)."]}}